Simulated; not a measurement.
{"formula": "C14H14CdN2O5S2", "space_group": "C2/c", "property": "Bader charges", "method": {"name": "r²SCAN+rVV10, with Bader's analysis of the density", "program": "our DFT code", "known_error": "In our tests on over 100 crystals, our DFT code's and VASP's mean charges of an element differed by 0.01 e in the median, and by about 0.3 e at most, in perchlorates, where our DFT code's match a calculation with all the electrons."}, "notes": ["Sites are numbered by element in the order of the structure's list, and are given only where an element's atoms differ by 0.05 e or more.", "A Bader charge is not an oxidation state: in a salt it's usually smaller, and in an alloy it also counts how the atoms share the space.", "Our own script averages the atoms' charges, and gives any maximum of the density on a bond between two like atoms of a non-metal or metalloid to those atoms.", "The remaining notes are on the crystal's structure and ground state.", "The gap in r²SCAN+rVV10 is typically 20 to 30% too narrow, by our tests."], "structure": {"cell": {"a": 21.409, "b": 6.562, "c": 15.482, "beta": 133.46}, "sites": [["N", "8f", 0.0626, 0.2132, 0.1743], ["H", "8f", 0.045, 0.2496, 0.8132], ["H", "8f", 0.0616, 0.0961, 0.6505], ["H", "8f", 0.0694, 0.4746, 0.692], ["H", "8f", 0.1466, 0.0735, 0.5945], ["H", "8f", 0.154, 0.4233, 0.64], ["H", "8f", 0.2238, 0.041, 0.442], ["H", "8f", 0.255, 0.3832, 0.6442], ["Cd", "4e", 0, 0.1962, 0.25], ["C", "8f", 0.0838, 0.0495, 0.1471], ["C", "8f", 0.0876, 0.3964, 0.1695], ["C", "8f", 0.1318, 0.0616, 0.1179], ["C", "8f", 0.1354, 0.4239, 0.1404], ["C", "8f", 0.1452, 0.3831, 0.4547], ["C", "8f", 0.1601, 0.2528, 0.1159], ["C", "8f", 0.2296, 0.473, 0.5666], ["O", "4e", 0, 0.8429, 0.25], ["O", "8f", 0.086, 0.4964, 0.3713], ["O", "8f", 0.14, 0.1913, 0.4505], ["S", "8f", 0.2262, 0.2604, 0.088]], "relaxed_in": "r²SCAN+rVV10", "starting_structure": "a measured one from the Crystallography Open Database"}, "values": {"mean_charges_e": {"N": -1.33, "H": 0.17, "Cd": 1.36, "C": 0.35, "O": -1.27, "S": 0.18}, "charges_of_unlike_sites_e": {"H1": 0.64, "H2": 0.08, "H3": 0.1, "H4": 0.11, "H5": 0.06, "H6": 0.16, "H7": 0.06, "C1": 0.53, "C2": 0.54, "C3": -0.01, "C4": -0.01, "C5": 1.74, "C6": -0.2, "C7": -0.16}, "mean_basin_volumes_Å3": {"N": 14.2, "H": 5.5, "Cd": 14.7, "C": 9.7, "O": 17.0, "S": 25.5}}, "ground_state": {"method": "r²SCAN+rVV10", "program": "our DFT code", "energy_above_hull_meV_per_atom": 204, "magnetic_order": "none"}, "run_times": {"this_property": ["Our DFT code, r²SCAN+rVV10 single point with Bader charges (76 atoms, 48 k-points): 40 s on 16 vCPUs (AMD EPYC)."]}}